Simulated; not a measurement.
{"formula": "SrAuF4", "space_group": "I4/mcm", "property": "band gap and magnetic moments under pressure", "method": {"name": "r²SCAN, from cells of slightly less and more volume with the shape and atoms relaxed, at 0 K", "program": "dft", "known_error": "In our tests of r²SCAN on nine mostly stiff crystals without moments, the gap's dE/d ln V was on average 1.0 eV from the measured one and its dE/dP 7 meV per GPa, though a soft crystal's error per GPa can be many times that, and those tests say nothing of a magnet's slopes."}, "notes": ["The slopes leave out spin–orbit coupling, which can change them.", "The remaining notes are on the crystal's structure and ground state.", "With spin–orbit coupling a gap in r²SCAN is usually too narrow, so it needn't be nearer the real one than the gap without.", "r²SCAN can choose the wrong magnetic order, or give one to a crystal that really has none."], "caution": "Some of these results are doubtful; see the notes after them.", "structure": {"cell": {"a": 5.825, "c": 11.212}, "sites": [["Sr", "4a", 0, 0, 0.25], ["Au", "4d", 0, 0.5, 0], ["F", "16l", 0.181, 0.681, 0.1336]], "relaxed_in": "r²SCAN", "starting_structure": "a calculated one from the Alexandria database"}, "values": {"gap_slope_with_pressure_meV_per_GPa": 2.8, "gap_slope_with_log_volume_eV": -0.19, "least_direct_gap_slope_with_log_volume_eV": -0.24, "log_moment_slope_with_log_volume": 0.05, "hydrostatic_bulk_modulus_GPa": 68.7}, "ground_state": {"method": "r²SCAN", "program": "dft", "energy_above_hull_meV_per_atom": 56, "band_gap_eV": 1.49, "band_gap_with_spin_orbit_eV": 1.39, "magnetic_order": "antiferromagnetic"}, "notes_on_the_results": {"notes": ["With 2% less and more volume (steps of 0.02 in ln V), and the shape and atoms relaxed, in the same magnetic order, the pressure changes by +1.44 and −1.30 GPa, which is a bulk modulus of 68.7 GPa. Each 1% of volume changes a by 0.39% and c by 0.21%.", "The r²SCAN gap changes by +4 meV when squeezed and by −4 meV when stretched, so dE/d ln V is −0.19 eV and dE/dP is 2.8 meV per GPa.", "The least direct gap changes by +5 meV when squeezed and by −5 meV when stretched, so its dE/d ln V is −0.24 eV and its dE/dP is 3.5 meV per GPa.", "The integral of the spin density's size, which is 0.19 μB per atom, changes by −0.10% when squeezed and by +0.10% when stretched, so d ln m/d ln V is 0.05.", "A slope of under 1 eV in the volume is within the method's error, so even its sign is unsure.", "The remaining notes are on the crystal's structure and ground state.", "Without a U, the gap in r²SCAN of a compound with moments on an open d shell can be several times too narrow."]}, "run_times": {"this_property": ["r²SCAN relaxation in a fixed cell, 5 runs (24 atoms, 100 k-points, spin-polarised): from 14 s (1 step) to 23 s (4 steps) on 16 vCPUs (AMD EPYC), summing to 91 s.", "r²SCAN single point with band energies, 3 runs (24 atoms, 100 k-points, bands at 48 k-points, spin-polarised): 19 to 25 s each on 16 vCPUs (AMD EPYC), summing to 68 s.", "Together these used 42 vCPU-minutes."]}}